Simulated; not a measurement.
{"material": "Ni on β-Ga₂O₃(010)", "family": "contacts to zinc oxide and gallium oxide", "design": {"semiconductor": "beta-Ga2O3", "face": "(010)", "contact": "Ni"}, "name": "Ni on β-Ga₂O₃(010)", "semiconductor": "beta-Ga2O3", "semiconductor_face": "(010)", "contact": "Ni", "contact_structure": "fcc", "contact_space_group": "Fm-3m", "spin": "collinear, started from parallel moments", "terminating_element": null, "segregated_element": null, "method": "Periodic cells of alternating semiconductor and contact, each with two interfaces and its own orientation of the contact, which takes the strain. The learned potential PET-MAD chose each cell's endings and arrangement. The DFT code then relaxed all but the semiconductor's middle in r²SCAN (PAW, 480 eV). A barrier joins r²SCAN's Fermi level to the bulk's HSE06 band edges through the electrostatic potential in that middle. It and the interface energy are means of the cell's two interfaces. The interface energy is against the bulk semiconductor and the strained contact, whose strain energy is r²SCAN's, at the chemical potentials given, which are in the middle of any range that is left free, and against the pure element for any added atoms. What any stress in that crystal adds to their difference is taken out. The comparison with measurements doesn't test that strain energy. The interface energy with no reservoir has each cell at the potentials that favour it least, of those that the two crystals allow. A relaxation has settled once its forces are under 0.12 eV/Å and the next step promises under 0.03 eV, or once they are under 0.35 eV/Å and two steps have gained under 0.03 eV.", "check_against_measurements": {"summary": "This method failed its comparison with measurements on such contacts. Against published electron barriers of 28 contacts on ZnO and β-Ga₂O₃, it was 0.57 eV off (root mean square), and 0.28 eV too low on average. The difference between two contacts was 0.75 eV off, which is worse than the 0.25 eV of predicting none, as it makes barriers vary with the metal far more than measured ones do. Compounds and interface energies are unchecked. That comparison came before the search was made to favour stoichiometric faces, and a rerun of most of its cases was still worse than predicting none. The calculated gaps of ZnO and β-Ga₂O₃ are only 2.50 and 4.19 eV, against a measured 3.35 (as quoted in Allen's thesis, University of Canterbury, 2008) and 4.88 (as quoted by Mock et al., Physical Review B 96, 245205, 2017), so hole barriers are probably too low. So these values are this method's, and aren't known to be a real contact's.", "properties": {}}, "notes": ["every interface is clean and at 0 K; the search lets the outer 3 to 4 Å of each crystal mix, which for a reactive metal can take up most or all of the contact, as that may be only 11 Å thick", "the search is short and can miss the lowest arrangement, and the barriers have no image lowering or band bending", "the k-mesh is shifted to leave out the zone's centre, so states at a band's very edge aren't sampled; a negative barrier means that the Fermi level lies in the band, and its size is rough", "in choosing the cells, any more or less O than a stoichiometric face has was priced at whichever end of the semiconductor's range of chemical potentials favours it least"], "caution": "Some of these results are doubtful; see the notes after them.", "electron_barrier_eV": 1.23, "hole_barrier_eV": 2.96, "hse06_band_gap_eV": 4.19, "interface_energy_J_per_m2": 2.26, "interface_energy_with_no_reservoir_J_per_m2": 2.26, "values_are": "means over the cells", "cells_without_a_result": 0, "barrier_standard_error_eV": 0.14, "barrier_standard_error_is": "from the 0.27 eV by which such a contact's cells usually scatter", "chemical_potentials_against_the_elements_eV": {"Ga": -2.61, "O": -1.74, "Ni": 0.0}, "cells": [{"contact_face": "(100)", "contact_strains_percent": [6.3, -2.3], "area_angstrom2": 69.1, "formula": "Ga60Ni88O90", "electron_barrier_eV": 1.09, "hole_barrier_eV": 3.09, "interface_energy_J_per_m2": 2.27, "k_mesh": [6, 2, 1], "largest_force_eV_per_angstrom": 0.079, "relaxation_settled": true, "thickest_mixed_layer_angstrom": 0.0, "contact_atoms": 88, "contact_atoms_over_3.6_angstrom_from_the_semiconductors": 60, "structure_from_the_learned_potential": {"lattice_angstrom": [[5.808, 0.0, 0.0], [2.884, 11.902, 0.0], [1.714, -0.536, 36.528]], "species": ["Ni", "Ni", "Ni", "Ni", "Ni", "Ni", "Ni", "Ni", "Ni", "Ni", "Ni", "Ni", "Ni", "Ni", "Ni", "Ni", "Ni", "Ni", "Ni", "Ni", "Ni", "Ni", "O", "O", "O", "Ga", "Ga", "O", "Ga", "Ga", "O", "O", "O", "Ga", "Ga", "O", "Ga", "Ga", "O", "O", "O", "O", "O", "O", "O", "O", "O", "O", "Ga", "Ga", "Ga", "Ga", "Ga", "Ga", "Ga", "Ga", "O", "O", "O", "O", "O", "O", "Ga", "Ga", "Ga", "Ga", "O", "O", "O", "O", "O", "O", "Ga", "Ga", "Ga", "Ga", "O", "O", "O", "O", "O", "O", "Ga", "Ga", "Ga", "Ga", "O", "O", "O", "O", "O", "O", "Ga", "Ga", "Ga", "Ga", "O", "O", "O", "O", "O", "O", "Ga", "Ga", "Ga", "Ga", "O", "O", "O", "O", "O", "O", "Ga", "Ga", "Ga", "Ga", "O", "O", "O", "O", "O", "O", "Ga", "Ga", "Ga", "Ga", "O", "O", "O", "O", "O", "O", "Ga", "Ga", "Ga", "Ga", "O", "O", "O", "O", "O", "O", "Ga", "Ga", "Ga", "O", "Ga", "O", "O", "O", "O", "O", "O", "O", "O", "O", "Ga", "Ga", "O", "Ga", "Ga", "O", "O", "O", "Ga", "Ga", "O", "Ga", "Ga", "O", "O", "O", "Ni", "Ni", "Ni", "Ni", "Ni", "Ni", "Ni", "Ni", "Ni", "Ni", "Ni", "Ni", "Ni", "Ni", "Ni", "Ni", "Ni", "Ni", "Ni", "Ni", "Ni", "Ni", "Ni", "Ni", "Ni", "Ni", "Ni", "Ni", "Ni", "Ni", "Ni", "Ni", "Ni", "Ni", "Ni", "Ni", "Ni", "Ni", "Ni", "Ni", "Ni", "Ni", "Ni", "Ni", "Ni", "Ni", "Ni", "Ni", "Ni", "Ni", "Ni", "Ni", "Ni", "Ni", "Ni", "Ni", "Ni", "Ni", "Ni", "Ni", "Ni", "Ni", "Ni", "Ni", "Ni", "Ni"], "cartesian_positions_angstrom": [[6.159, 7.973, -14.21], [2.666, 3.713, -14.166], [1.533, 5.826, -14.135], [5.12, 10.153, -14.098], [1.207, 0.349, -14.072], [4.949, 4.69, -14.08], [3.684, 1.485, -14.086], [7.583, 11.283, -14.068], [5.914, 2.535, -14.052], [2.875, 9.086, -14.043], [3.774, 6.889, -14.039], [1.921, 2.039, -12.704], [6.875, 9.624, -12.686], [5.554, 6.339, -12.582], [1.11, 4.234, -12.444], [1.845, 7.411, -12.422], [4.187, 3.026, -12.353], [4.655, 8.556, -12.345], [3.445, 10.646, -12.294], [3.331, 5.302, -12.282], [5.357, 0.972, -12.266], [5.81, 11.782, -12.182], [4.385, 11.584, -10.864], [4.32, 0.152, -10.811], [3.987, 4.07, -10.748], [5.602, 5.056, -10.677], [3.149, 6.948, -10.593], [7.344, 7.995, -10.533], [1.198, 1.915, -10.555], [7.493, 9.99, -10.516], [4.533, 8.155, -10.495], [1.279, 3.886, -10.497], [2.668, 2.035, -9.206], [4.248, 1.056, -9.176], [4.441, 10.774, -9.182], [6.066, 9.889, -9.127], [2.831, 4.066, -9.131], [5.833, 7.869, -9.106], [5.767, 5.949, -9.098], [5.884, 1.854, -9.078], [2.867, 5.978, -9.066], [2.796, 10.025, -9.032], [4.426, 11.834, -7.648], [4.137, 3.939, -7.652], [4.278, 0.073, -7.616], [4.542, 7.965, -7.602], [1.518, 3.853, -7.621], [7.156, 8.037, -7.591], [5.739, 4.842, -7.611], [2.941, 7.07, -7.578], [1.323, 1.848, -7.562], [7.358, 10.053, -7.534], [4.363, 10.834, -6.086], [4.33, 1.082, -6.072], [2.975, 4.065, -6.071], [5.717, 7.831, -6.062], [2.756, 9.955, -6.062], [5.942, 1.953, -6.073], [5.946, 9.847, -6.082], [2.744, 2.064, -6.098], [2.856, 5.997, -6.088], [5.832, 5.888, -6.102], [5.802, 4.873, -4.557], [2.89, 7.029, -4.557], [7.328, 10.013, -4.557], [1.364, 1.888, -4.557], [4.192, 3.996, -4.557], [4.5, 7.906, -4.557], [1.58, 3.888, -4.557], [7.111, 8.013, -4.557], [4.309, 0.045, -4.557], [4.382, 11.857, -4.557], [4.339, 10.824, -3.038], [4.352, 1.078, -3.038], [2.982, 4.062, -3.038], [5.709, 7.839, -3.038], [2.729, 9.947, -3.038], [5.962, 1.955, -3.038], [5.926, 9.839, -3.038], [2.766, 2.062, -3.038], [2.847, 5.996, -3.038], [5.844, 5.906, -3.038], [5.802, 4.873, -1.519], [2.89, 7.029, -1.519], [7.328, 10.013, -1.519], [1.364, 1.888, -1.519], [4.192, 3.996, -1.519], [4.5, 7.906, -1.519], [1.58, 3.888, -1.519], [7.111, 8.013, -1.519], [4.309, 0.045, -1.519], [4.382, 11.857, -1.519], [4.339, 10.824, 0.0], [4.352, 1.078, 0.0], [2.982, 4.062, 0.0], [5.709, 7.839, 0.0], [2.729, 9.947, 0.0], [5.962, 1.955, 0.0], [5.926, 9.839, 0.0], [2.766, 2.062, 0.0], [2.847, 5.996, 0.0], [5.844, 5.906, 0.0], [5.802, 4.873, 1.519], [2.89, 7.029, 1.519], [7.328, 10.013, 1.519], [1.364, 1.888, 1.519], [4.192, 3.996, 1.519], [4.5, 7.906, 1.519], [1.58, 3.888, 1.519], [7.111, 8.013, 1.519], [4.309, 0.045, 1.519], [4.382, 11.857, 1.519], [4.339, 10.824, 3.038], [4.352, 1.078, 3.038], [2.982, 4.062, 3.038], [5.709, 7.839, 3.038], [2.729, 9.947, 3.038], [5.962, 1.955, 3.038], [5.926, 9.839, 3.038], [2.766, 2.062, 3.038], [2.847, 5.996, 3.038], [5.844, 5.906, 3.038], [5.802, 4.873, 4.557], [2.89, 7.029, 4.557], [7.328, 10.013, 4.557], [1.364, 1.888, 4.557], [4.192, 3.996, 4.557], [4.5, 7.906, 4.557], [1.58, 3.888, 4.557], [7.111, 8.013, 4.557], [4.309, 0.045, 4.557], [4.382, 11.857, 4.557], [4.364, 10.833, 6.084], [4.33, 1.082, 6.073], [2.976, 4.066, 6.072], [5.717, 7.832, 6.062], [2.756, 9.955, 6.063], [5.942, 1.954, 6.071], [5.947, 9.847, 6.082], [2.745, 2.065, 6.1], [2.855, 5.998, 6.09], [5.833, 5.889, 6.101], [7.36, 10.054, 7.536], [1.324, 1.849, 7.56], [2.942, 7.07, 7.58], [7.156, 8.039, 7.594], [5.738, 4.843, 7.609], [1.518, 3.854, 7.622], [4.542, 7.967, 7.6], [4.277, 0.074, 7.618], [4.426, 11.835, 7.645], [4.136, 3.94, 7.653], [2.796, 10.028, 9.036], [2.869, 5.98, 9.071], [5.886, 1.855, 9.075], [5.769, 5.95, 9.096], [5.832, 7.871, 9.105], [2.828, 4.068, 9.133], [6.065, 9.892, 9.127], [4.44, 10.777, 9.179], [4.25, 1.058, 9.177], [2.67, 2.037, 9.205], [1.277, 3.884, 10.5], [4.531, 8.162, 10.491], [7.489, 9.991, 10.518], [1.2, 1.906, 10.552], [7.344, 7.998, 10.534], [3.15, 6.954, 10.596], [5.596, 5.054, 10.673], [3.982, 4.069, 10.749], [4.325, 0.154, 10.812], [4.389, 11.601, 10.856], [5.813, 11.791, 12.183], [3.329, 5.308, 12.282], [5.354, 0.98, 12.27], [3.45, 10.662, 12.292], [4.652, 8.566, 12.335], [4.19, 3.034, 12.356], [1.839, 7.42, 12.422], [1.111, 4.241, 12.436], [5.549, 6.346, 12.572], [6.872, 9.632, 12.691], [1.923, 2.045, 12.703], [3.774, 6.898, 14.037], [2.877, 9.095, 14.042], [5.918, 2.545, 14.055], [4.952, 4.701, 14.081], [7.586, 11.293, 14.07], [3.682, 1.492, 14.09], [1.208, 0.358, 14.075], [5.115, 10.158, 14.099], [1.522, 5.829, 14.135], [2.659, 3.718, 14.167], [6.146, 7.975, 14.208], [4.466, 8.513, 15.789], [2.145, 7.474, 15.758], [5.543, 6.329, 15.775], [5.839, 11.779, 15.74], [3.452, 10.691, 15.787], [6.913, 9.641, 15.731], [4.307, 3.121, 15.79], [1.891, 2.023, 15.719], [5.344, 0.95, 15.785], [3.238, 5.312, 15.795], [6.65, 4.178, 15.754], [2.776, 9.069, 17.447], [6.236, 7.998, 17.405], [3.846, 6.906, 17.459], [1.254, 0.417, 17.432], [7.542, 11.233, 17.434], [5.19, 10.157, 17.424], [2.556, 3.653, 17.411], [6.004, 2.57, 17.446], [3.61, 1.493, 17.422], [1.491, 5.829, 17.422], [4.93, 4.73, 17.456], [6.892, 9.608, 19.11], [4.51, 8.54, 19.078], [2.129, 7.445, 19.126], [5.32, 0.95, 19.098], [5.852, 11.776, 19.104], [3.456, 10.698, 19.087], [6.665, 4.198, 19.082], [4.261, 3.103, 19.112], [1.922, 2.034, 19.094], [5.585, 6.375, 19.071], [3.193, 5.273, 19.103], [5.165, 10.15, 20.748], [2.823, 9.099, 20.786], [6.183, 7.972, 20.75], [3.608, 1.479, 20.815], [1.247, 0.408, 20.743], [7.557, 11.237, 20.785], [4.953, 4.769, 20.723], [2.561, 3.635, 20.786], [6.02, 2.578, 20.732], [3.865, 6.931, 20.755], [1.453, 5.787, 20.767]]}, "structure_relaxed_in_r2scan": {"lattice_angstrom": [[5.808, 0.0, 0.0], [2.884, 11.902, 0.0], [1.703, -0.556, 36.842]], "species": ["Ni", "Ni", "Ni", "Ni", "Ni", "Ni", "Ni", "Ni", "Ni", "Ni", "Ni", "Ni", "Ni", "Ni", "Ni", "Ni", "Ni", "Ni", "Ni", "Ni", "Ni", "Ni", "O", "O", "O", "Ga", "Ga", "O", "Ga", "Ga", "O", "O", "O", "Ga", "Ga", "O", "Ga", "Ga", "O", "O", "O", "O", "O", "O", "O", "O", "O", "O", "Ga", "Ga", "Ga", "Ga", "Ga", "Ga", "Ga", "Ga", "O", "O", "O", "O", "O", "O", "Ga", "Ga", "Ga", "Ga", "O", "O", "O", "O", "O", "O", "Ga", "Ga", "Ga", "Ga", "O", "O", "O", "O", "O", "O", "Ga", "Ga", "Ga", "Ga", "O", "O", "O", "O", "O", "O", "Ga", "Ga", "Ga", "Ga", "O", "O", "O", "O", "O", "O", "Ga", "Ga", "Ga", "Ga", "O", "O", "O", "O", "O", "O", "Ga", "Ga", "Ga", "Ga", "O", "O", "O", "O", "O", "O", "Ga", "Ga", "Ga", "Ga", "O", "O", "O", "O", "O", "O", "Ga", "Ga", "Ga", "Ga", "O", "O", "O", "O", "O", "O", "Ga", "Ga", "Ga", "O", "Ga", "O", "O", "O", "O", "O", "O", "O", "O", "O", "Ga", "Ga", "O", "Ga", "Ga", "O", "O", "O", "Ga", "Ga", "O", "Ga", "Ga", "O", "O", "O", "Ni", "Ni", "Ni", "Ni", "Ni", "Ni", "Ni", "Ni", "Ni", "Ni", "Ni", "Ni", "Ni", "Ni", "Ni", "Ni", "Ni", "Ni", "Ni", "Ni", "Ni", "Ni", "Ni", "Ni", "Ni", "Ni", "Ni", "Ni", "Ni", "Ni", "Ni", "Ni", "Ni", "Ni", "Ni", "Ni", "Ni", "Ni", "Ni", "Ni", "Ni", "Ni", "Ni", "Ni", "Ni", "Ni", "Ni", "Ni", "Ni", "Ni", "Ni", "Ni", "Ni", "Ni", "Ni", "Ni", "Ni", "Ni", "Ni", "Ni", "Ni", "Ni", "Ni", "Ni", "Ni", "Ni"], "cartesian_positions_angstrom": [[6.175, 7.999, -14.254], [2.633, 3.716, -14.238], [1.531, 5.844, -14.198], [5.13, 10.179, -14.172], [1.19, 0.378, -14.159], [4.938, 4.722, -14.15], [3.648, 1.502, -14.176], [7.591, 11.306, -14.156], [5.892, 2.564, -14.141], [2.883, 9.112, -14.125], [3.803, 6.924, -14.106], [1.886, 2.047, -12.758], [6.895, 9.663, -12.737], [5.571, 6.338, -12.627], [1.096, 4.244, -12.478], [1.864, 7.446, -12.456], [4.129, 3.052, -12.398], [4.695, 8.588, -12.373], [3.434, 10.674, -12.358], [3.285, 5.353, -12.36], [5.346, 1.011, -12.355], [5.813, 11.806, -12.199], [4.365, 11.644, -10.813], [4.346, 0.146, -10.785], [4.009, 4.075, -10.732], [5.622, 5.041, -10.666], [3.109, 6.958, -10.569], [7.323, 8.008, -10.495], [1.227, 1.871, -10.549], [7.468, 10.008, -10.513], [4.524, 8.121, -10.503], [1.302, 3.878, -10.474], [2.683, 2.033, -9.176], [4.267, 1.052, -9.176], [4.424, 10.792, -9.177], [6.042, 9.887, -9.106], [2.841, 4.054, -9.156], [5.822, 7.873, -9.121], [5.769, 5.955, -9.087], [5.893, 1.865, -9.066], [2.863, 5.966, -9.052], [2.79, 10.015, -9.027], [4.414, 11.842, -7.632], [4.143, 3.952, -7.644], [4.282, 0.064, -7.612], [4.535, 7.951, -7.594], [1.529, 3.864, -7.598], [7.149, 8.029, -7.571], [5.746, 4.85, -7.609], [2.935, 7.057, -7.574], [1.327, 1.86, -7.569], [7.357, 10.043, -7.542], [4.36, 10.836, -6.09], [4.334, 1.076, -6.081], [2.975, 4.059, -6.089], [5.718, 7.835, -6.076], [2.75, 9.962, -6.054], [5.947, 1.941, -6.064], [5.943, 9.851, -6.067], [2.748, 2.058, -6.083], [2.854, 5.992, -6.076], [5.829, 5.893, -6.092], [5.802, 4.873, -4.557], [2.89, 7.029, -4.557], [7.328, 10.013, -4.557], [1.364, 1.888, -4.557], [4.192, 3.996, -4.557], [4.5, 7.906, -4.557], [1.58, 3.888, -4.557], [7.111, 8.013, -4.557], [4.309, 0.045, -4.557], [4.382, 11.857, -4.557], [4.339, 10.824, -3.038], [4.352, 1.078, -3.038], [2.982, 4.062, -3.038], [5.709, 7.839, -3.038], [2.729, 9.947, -3.038], [5.962, 1.955, -3.038], [5.926, 9.839, -3.038], [2.766, 2.062, -3.038], [2.847, 5.996, -3.038], [5.844, 5.906, -3.038], [5.802, 4.873, -1.519], [2.89, 7.029, -1.519], [7.328, 10.013, -1.519], [1.364, 1.888, -1.519], [4.192, 3.996, -1.519], [4.5, 7.906, -1.519], [1.58, 3.888, -1.519], [7.111, 8.013, -1.519], [4.309, 0.045, -1.519], [4.382, 11.857, -1.519], [4.339, 10.824, 0.0], [4.352, 1.078, 0.0], [2.982, 4.062, 0.0], [5.709, 7.839, 0.0], [2.729, 9.947, 0.0], [5.962, 1.955, 0.0], [5.926, 9.839, 0.0], [2.766, 2.062, 0.0], [2.847, 5.996, 0.0], [5.844, 5.906, 0.0], [5.802, 4.873, 1.519], [2.89, 7.029, 1.519], [7.328, 10.013, 1.519], [1.364, 1.888, 1.519], [4.192, 3.996, 1.519], [4.5, 7.906, 1.519], [1.58, 3.888, 1.519], [7.111, 8.013, 1.519], [4.309, 0.045, 1.519], [4.382, 11.857, 1.519], [4.339, 10.824, 3.038], [4.352, 1.078, 3.038], [2.982, 4.062, 3.038], [5.709, 7.839, 3.038], [2.729, 9.947, 3.038], [5.962, 1.955, 3.038], [5.926, 9.839, 3.038], [2.766, 2.062, 3.038], [2.847, 5.996, 3.038], [5.844, 5.906, 3.038], [5.802, 4.873, 4.557], [2.89, 7.029, 4.557], [7.328, 10.013, 4.557], [1.364, 1.888, 4.557], [4.192, 3.996, 4.557], [4.5, 7.906, 4.557], [1.58, 3.888, 4.557], [7.111, 8.013, 4.557], [4.309, 0.045, 4.557], [4.382, 11.857, 4.557], [4.361, 10.837, 6.091], [4.334, 1.079, 6.079], [2.976, 4.062, 6.09], [5.717, 7.835, 6.075], [2.751, 9.965, 6.054], [5.947, 1.944, 6.064], [5.942, 9.849, 6.067], [2.749, 2.063, 6.084], [2.853, 5.993, 6.078], [5.831, 5.894, 6.09], [7.357, 10.046, 7.54], [1.326, 1.861, 7.569], [2.934, 7.062, 7.572], [7.148, 8.034, 7.569], [5.747, 4.852, 7.607], [1.528, 3.864, 7.597], [4.535, 7.956, 7.59], [4.285, 0.068, 7.61], [4.411, 11.845, 7.633], [4.143, 3.954, 7.645], [2.792, 10.016, 9.021], [2.86, 5.973, 9.052], [5.892, 1.869, 9.068], [5.773, 5.959, 9.081], [5.82, 7.876, 9.119], [2.84, 4.06, 9.155], [6.044, 9.886, 9.104], [4.425, 10.792, 9.177], [4.266, 1.054, 9.174], [2.682, 2.038, 9.174], [1.297, 3.881, 10.468], [4.521, 8.128, 10.496], [7.472, 10.013, 10.508], [1.228, 1.878, 10.549], [7.319, 8.015, 10.497], [3.106, 6.965, 10.57], [5.619, 5.046, 10.658], [4.005, 4.082, 10.735], [4.342, 0.142, 10.78], [4.362, 11.635, 10.816], [5.809, 11.796, 12.198], [3.271, 5.345, 12.357], [5.341, 1.003, 12.353], [3.428, 10.665, 12.355], [4.68, 8.575, 12.372], [4.133, 3.048, 12.401], [1.852, 7.427, 12.459], [1.073, 4.224, 12.476], [5.557, 6.325, 12.627], [6.889, 9.647, 12.73], [1.884, 2.034, 12.759], [3.796, 6.91, 14.113], [2.879, 9.1, 14.12], [5.888, 2.551, 14.146], [4.93, 4.708, 14.148], [7.582, 11.291, 14.153], [3.646, 1.492, 14.175], [1.181, 0.364, 14.16], [5.126, 10.168, 14.17], [1.522, 5.832, 14.199], [2.62, 3.702, 14.236], [6.159, 7.983, 14.254], [4.479, 8.525, 15.885], [2.145, 7.469, 15.872], [5.541, 6.345, 15.87], [5.824, 11.778, 15.866], [3.439, 10.693, 15.889], [6.9, 9.63, 15.838], [4.282, 3.126, 15.894], [1.871, 2.031, 15.837], [5.322, 0.956, 15.894], [3.221, 5.308, 15.886], [6.637, 4.192, 15.871], [2.771, 9.069, 17.577], [6.232, 8.001, 17.562], [3.851, 6.912, 17.58], [1.243, 0.423, 17.574], [7.531, 11.232, 17.572], [5.164, 10.154, 17.563], [2.545, 3.666, 17.566], [5.984, 2.579, 17.582], [3.593, 1.495, 17.564], [1.475, 5.83, 17.559], [4.92, 4.739, 17.583], [6.883, 9.61, 19.284], [4.498, 8.537, 19.259], [2.125, 7.446, 19.283], [5.312, 0.956, 19.272], [5.832, 11.778, 19.274], [3.434, 10.694, 19.265], [6.641, 4.205, 19.265], [4.247, 3.113, 19.274], [1.9, 2.043, 19.271], [5.574, 6.378, 19.262], [3.197, 5.285, 19.283], [5.153, 10.153, 20.952], [2.809, 9.088, 21.0], [6.19, 7.983, 20.962], [3.587, 1.488, 21.009], [1.225, 0.415, 20.948], [7.536, 11.234, 20.973], [4.942, 4.768, 20.957], [2.538, 3.647, 20.976], [5.993, 2.583, 20.946], [3.855, 6.924, 20.964], [1.455, 5.806, 20.974]]}}, {"contact_face": "(100)", "contact_strains_percent": [6.4, -2.4], "area_angstrom2": 69.1, "formula": "Ga60Ni88O90", "electron_barrier_eV": 1.23, "hole_barrier_eV": 2.96, "interface_energy_J_per_m2": 2.26, "k_mesh": [6, 2, 1], "largest_force_eV_per_angstrom": 0.166, "relaxation_settled": true, "thickest_mixed_layer_angstrom": 0.0, "contact_atoms": 88, "contact_atoms_over_3.6_angstrom_from_the_semiconductors": 62, "structure_from_the_learned_potential": {"lattice_angstrom": [[5.808, 0.0, 0.0], [2.884, 11.902, 0.0], [-0.669, 1.625, 36.653]], "species": ["Ni", "Ni", "Ni", "Ni", "Ni", "Ni", "Ni", "Ni", "Ni", "Ni", "Ni", "Ni", "Ni", "Ni", "Ni", "Ni", "Ni", "Ni", "Ni", "Ni", "Ni", "Ni", "O", "O", "Ga", "Ga", "O", "O", "Ga", "Ga", "O", "O", "Ga", "Ga", "O", "O", "Ga", "Ga", "O", "O", "O", "O", "O", "O", "O", "O", "O", "O", "Ga", "Ga", "Ga", "Ga", "Ga", "Ga", "Ga", "Ga", "O", "O", "O", "O", "O", "O", "Ga", "Ga", "Ga", "Ga", "O", "O", "O", "O", "O", "O", "Ga", "Ga", "Ga", "Ga", "O", "O", "O", "O", "O", "O", "Ga", "Ga", "Ga", "Ga", "O", "O", "O", "O", "O", "O", "Ga", "Ga", "Ga", "Ga", "O", "O", "O", "O", "O", "O", "Ga", "Ga", "Ga", "Ga", "O", "O", "O", "O", "O", "O", "Ga", "Ga", "Ga", "Ga", "O", "O", "O", "O", "O", "O", "Ga", "Ga", "Ga", "Ga", "O", "O", "O", "O", "O", "O", "Ga", "Ga", "Ga", "Ga", "O", "O", "O", "O", "O", "O", "Ga", "Ga", "Ga", "Ga", "O", "O", "O", "O", "O", "O", "O", "O", "O", "O", "Ga", "Ga", "O", "O", "Ga", "Ga", "O", "O", "Ga", "Ga", "O", "O", "Ga", "Ga", "O", "O", "Ni", "Ni", "Ni", "Ni", "Ni", "Ni", "Ni", "Ni", "Ni", "Ni", "Ni", "Ni", "Ni", "Ni", "Ni", "Ni", "Ni", "Ni", "Ni", "Ni", "Ni", "Ni", "Ni", "Ni", "Ni", "Ni", "Ni", "Ni", "Ni", "Ni", "Ni", "Ni", "Ni", "Ni", "Ni", "Ni", "Ni", "Ni", "Ni", "Ni", "Ni", "Ni", "Ni", "Ni", "Ni", "Ni", "Ni", "Ni", "Ni", "Ni", "Ni", "Ni", "Ni", "Ni", "Ni", "Ni", "Ni", "Ni", "Ni", "Ni", "Ni", "Ni", "Ni", "Ni", "Ni", "Ni"], "cartesian_positions_angstrom": [[3.789, 4.79, -14.261], [4.906, 7.103, -14.255], [6.148, 3.802, -14.234], [2.544, 8.095, -14.224], [1.442, 5.949, -14.244], [1.725, 0.487, -14.071], [2.805, 2.67, -14.115], [5.885, 9.227, -14.106], [6.968, 11.413, -14.067], [5.058, 1.649, -14.08], [3.63, 10.253, -14.074], [5.477, 5.472, -12.755], [3.218, 6.416, -12.753], [1.008, 2.199, -12.703], [7.68, 9.696, -12.697], [1.978, 4.402, -12.416], [6.722, 7.483, -12.412], [4.336, 8.536, -12.35], [4.361, 3.356, -12.35], [3.384, 1.137, -12.317], [5.305, 10.761, -12.312], [2.881, 11.899, -12.205], [4.34, 11.648, -10.859], [4.353, 0.254, -10.857], [2.821, 7.022, -10.622], [5.868, 4.873, -10.62], [1.676, 3.894, -10.539], [7.015, 8.006, -10.54], [7.128, 10.06, -10.529], [1.562, 1.842, -10.532], [4.267, 8.173, -10.493], [4.422, 3.724, -10.492], [4.446, 1.102, -9.188], [4.244, 10.8, -9.189], [2.586, 10.072, -9.133], [6.105, 1.83, -9.135], [3.06, 4.058, -9.128], [5.63, 7.84, -9.13], [2.835, 2.009, -9.099], [5.854, 9.889, -9.1], [2.881, 5.984, -9.112], [5.811, 5.915, -9.114], [4.313, 0.088, -7.635], [4.38, 11.814, -7.636], [7.089, 8.037, -7.616], [1.602, 3.864, -7.617], [4.219, 3.956, -7.591], [4.472, 7.944, -7.593], [2.865, 7.053, -7.592], [5.826, 4.848, -7.593], [7.277, 10.052, -7.546], [1.413, 1.848, -7.547], [4.33, 10.824, -6.081], [4.361, 1.078, -6.08], [2.987, 4.069, -6.07], [5.703, 7.832, -6.071], [2.721, 9.946, -6.085], [5.97, 1.956, -6.085], [5.918, 9.845, -6.079], [2.773, 2.056, -6.079], [2.846, 6.0, -6.091], [5.85, 5.901, -6.092], [5.802, 4.873, -4.557], [2.89, 7.029, -4.557], [7.328, 10.013, -4.557], [1.364, 1.888, -4.557], [4.192, 3.996, -4.557], [4.5, 7.906, -4.557], [1.58, 3.888, -4.557], [7.111, 8.013, -4.557], [4.309, 0.045, -4.557], [4.382, 11.857, -4.557], [4.339, 10.824, -3.038], [4.352, 1.078, -3.038], [2.982, 4.062, -3.038], [5.709, 7.839, -3.038], [2.729, 9.947, -3.038], [5.962, 1.955, -3.038], [5.926, 9.839, -3.038], [2.766, 2.062, -3.038], [2.847, 5.996, -3.038], [5.844, 5.906, -3.038], [5.802, 4.873, -1.519], [2.89, 7.029, -1.519], [7.328, 10.013, -1.519], [1.364, 1.888, -1.519], [4.192, 3.996, -1.519], [4.5, 7.906, -1.519], [1.58, 3.888, -1.519], [7.111, 8.013, -1.519], [4.309, 0.045, -1.519], [4.382, 11.857, -1.519], [4.339, 10.824, 0.0], [4.352, 1.078, 0.0], [2.982, 4.062, 0.0], [5.709, 7.839, 0.0], [2.729, 9.947, 0.0], [5.962, 1.955, 0.0], [5.926, 9.839, 0.0], [2.766, 2.062, 0.0], [2.847, 5.996, 0.0], [5.844, 5.906, 0.0], [5.802, 4.873, 1.519], [2.89, 7.029, 1.519], [7.328, 10.013, 1.519], [1.364, 1.888, 1.519], [4.192, 3.996, 1.519], [4.5, 7.906, 1.519], [1.58, 3.888, 1.519], [7.111, 8.013, 1.519], [4.309, 0.045, 1.519], [4.382, 11.857, 1.519], [4.339, 10.824, 3.038], [4.352, 1.078, 3.038], [2.982, 4.062, 3.038], [5.709, 7.839, 3.038], [2.729, 9.947, 3.038], [5.962, 1.955, 3.038], [5.926, 9.839, 3.038], [2.766, 2.062, 3.038], [2.847, 5.996, 3.038], [5.844, 5.906, 3.038], [5.802, 4.873, 4.557], [2.89, 7.029, 4.557], [7.328, 10.013, 4.557], [1.364, 1.888, 4.557], [4.192, 3.996, 4.557], [4.5, 7.906, 4.557], [1.58, 3.888, 4.557], [7.111, 8.013, 4.557], [4.309, 0.045, 4.557], [4.382, 11.857, 4.557], [4.331, 10.824, 6.08], [4.361, 1.078, 6.08], [2.988, 4.07, 6.071], [5.704, 7.832, 6.071], [2.721, 9.946, 6.085], [5.969, 1.957, 6.084], [5.919, 9.844, 6.08], [2.773, 2.057, 6.081], [2.845, 6.001, 6.092], [5.851, 5.902, 6.091], [1.412, 1.848, 7.546], [7.279, 10.054, 7.548], [2.865, 7.054, 7.593], [5.826, 4.849, 7.593], [4.472, 7.946, 7.592], [4.219, 3.959, 7.593], [7.09, 8.04, 7.618], [1.602, 3.864, 7.617], [4.382, 11.814, 7.635], [4.312, 0.089, 7.636], [5.813, 5.917, 9.113], [2.883, 5.988, 9.114], [5.856, 9.89, 9.098], [2.834, 2.011, 9.099], [5.629, 7.842, 9.13], [3.06, 4.061, 9.129], [6.104, 1.83, 9.131], [2.587, 10.073, 9.135], [4.445, 1.103, 9.189], [4.246, 10.8, 9.188], [4.424, 3.721, 10.488], [4.267, 8.179, 10.494], [7.129, 10.063, 10.53], [1.559, 1.84, 10.528], [7.014, 8.009, 10.541], [1.677, 3.896, 10.54], [5.868, 4.875, 10.621], [2.821, 7.029, 10.621], [4.351, 0.254, 10.857], [4.342, 11.649, 10.858], [2.883, 11.901, 12.203], [5.301, 10.763, 12.315], [3.387, 1.139, 12.313], [4.36, 3.366, 12.343], [4.325, 8.542, 12.349], [6.718, 7.498, 12.412], [1.969, 4.412, 12.409], [7.678, 9.702, 12.702], [1.002, 2.203, 12.696], [3.21, 6.426, 12.755], [5.467, 5.492, 12.75], [3.627, 10.255, 14.082], [5.055, 1.65, 14.076], [2.799, 2.678, 14.103], [6.961, 11.415, 14.072], [1.72, 0.49, 14.066], [5.882, 9.231, 14.117], [7.244, 5.955, 14.245], [2.539, 8.101, 14.233], [6.142, 3.81, 14.221], [4.896, 7.113, 14.262], [3.783, 4.798, 14.255], [3.415, 1.072, 15.798], [4.478, 3.208, 15.86], [5.518, 5.422, 15.874], [6.59, 7.615, 15.865], [7.628, 9.777, 15.775], [8.686, 11.907, 15.743], [1.054, 2.132, 15.762], [2.094, 4.29, 15.857], [3.164, 6.482, 15.883], [4.2, 8.701, 15.88], [5.255, 10.842, 15.808], [5.161, 1.596, 17.474], [6.208, 3.751, 17.485], [7.245, 5.945, 17.506], [2.474, 8.15, 17.501], [3.509, 10.327, 17.492], [1.695, 0.55, 17.479], [2.765, 2.672, 17.501], [3.822, 4.84, 17.515], [4.869, 7.045, 17.516], [5.92, 9.233, 17.503], [6.972, 11.379, 17.471], [1.044, 2.151, 19.182], [2.097, 4.296, 19.151], [3.148, 6.485, 19.139], [4.195, 8.689, 19.139], [5.252, 10.858, 19.153], [3.437, 1.079, 19.174], [4.507, 3.203, 19.162], [5.544, 5.379, 19.154], [6.581, 7.584, 19.148], [7.617, 9.779, 19.168], [8.663, 11.934, 19.179], [2.762, 2.688, 20.844], [3.817, 4.829, 20.774], [4.854, 7.047, 20.771], [5.923, 9.24, 20.795], [6.962, 11.399, 20.891], [5.139, 1.624, 20.91], [6.197, 3.752, 20.879], [7.236, 5.914, 20.789], [2.499, 8.108, 20.779], [3.539, 10.322, 20.792], [1.716, 0.558, 20.854]]}, "structure_relaxed_in_r2scan": {"lattice_angstrom": [[5.808, 0.0, 0.0], [2.884, 11.902, 0.0], [-0.673, 1.636, 36.929]], "species": ["Ni", "Ni", "Ni", "Ni", "Ni", "Ni", "Ni", "Ni", "Ni", "Ni", "Ni", "Ni", "Ni", "Ni", "Ni", "Ni", "Ni", "Ni", "Ni", "Ni", "Ni", "Ni", "O", "O", "Ga", "Ga", "O", "O", "Ga", "Ga", "O", "O", "Ga", "Ga", "O", "O", "Ga", "Ga", "O", "O", "O", "O", "O", "O", "O", "O", "O", "O", "Ga", "Ga", "Ga", "Ga", "Ga", "Ga", "Ga", "Ga", "O", "O", "O", "O", "O", "O", "Ga", "Ga", "Ga", "Ga", "O", "O", "O", "O", "O", "O", "Ga", "Ga", "Ga", "Ga", "O", "O", "O", "O", "O", "O", "Ga", "Ga", "Ga", "Ga", "O", "O", "O", "O", "O", "O", "Ga", "Ga", "Ga", "Ga", "O", "O", "O", "O", "O", "O", "Ga", "Ga", "Ga", "Ga", "O", "O", "O", "O", "O", "O", "Ga", "Ga", "Ga", "Ga", "O", "O", "O", "O", "O", "O", "Ga", "Ga", "Ga", "Ga", "O", "O", "O", "O", "O", "O", "Ga", "Ga", "Ga", "Ga", "O", "O", "O", "O", "O", "O", "Ga", "Ga", "Ga", "Ga", "O", "O", "O", "O", "O", "O", "O", "O", "O", "O", "Ga", "Ga", "O", "O", "Ga", "Ga", "O", "O", "Ga", "Ga", "O", "O", "Ga", "Ga", "O", "O", "Ni", "Ni", "Ni", "Ni", "Ni", "Ni", "Ni", "Ni", "Ni", "Ni", "Ni", "Ni", "Ni", "Ni", "Ni", "Ni", "Ni", "Ni", "Ni", "Ni", "Ni", "Ni", "Ni", "Ni", "Ni", "Ni", "Ni", "Ni", "Ni", "Ni", "Ni", "Ni", "Ni", "Ni", "Ni", "Ni", "Ni", "Ni", "Ni", "Ni", "Ni", "Ni", "Ni", "Ni", "Ni", "Ni", "Ni", "Ni", "Ni", "Ni", "Ni", "Ni", "Ni", "Ni", "Ni", "Ni", "Ni", "Ni", "Ni", "Ni", "Ni", "Ni", "Ni", "Ni", "Ni", "Ni"], "cartesian_positions_angstrom": [[3.802, 4.797, -14.298], [4.899, 7.089, -14.292], [6.159, 3.788, -14.285], [2.541, 8.096, -14.274], [1.445, 5.942, -14.291], [1.745, 0.49, -14.154], [2.821, 2.675, -14.187], [5.875, 9.215, -14.176], [6.952, 11.399, -14.153], [5.082, 1.633, -14.158], [3.611, 10.258, -14.156], [5.493, 5.468, -12.795], [3.208, 6.413, -12.79], [1.04, 2.183, -12.749], [7.656, 9.709, -12.743], [1.972, 4.411, -12.428], [6.72, 7.475, -12.424], [4.228, 8.564, -12.398], [4.46, 3.328, -12.399], [3.377, 1.132, -12.376], [5.315, 10.758, -12.374], [2.886, 11.898, -12.2], [4.366, 11.661, -10.824], [4.329, 0.239, -10.824], [2.856, 7.037, -10.614], [5.833, 4.868, -10.613], [1.646, 3.903, -10.53], [7.043, 8.003, -10.527], [7.172, 10.073, -10.518], [1.514, 1.831, -10.521], [4.299, 8.186, -10.487], [4.39, 3.718, -10.491], [4.42, 1.104, -9.187], [4.27, 10.798, -9.186], [2.618, 10.054, -9.107], [6.071, 1.851, -9.108], [3.044, 4.053, -9.143], [5.645, 7.851, -9.141], [2.806, 2.013, -9.085], [5.884, 9.891, -9.081], [2.884, 5.979, -9.11], [5.806, 5.924, -9.109], [4.308, 0.083, -7.63], [4.382, 11.82, -7.63], [7.096, 8.031, -7.595], [1.594, 3.871, -7.596], [4.21, 3.969, -7.59], [4.481, 7.932, -7.588], [2.872, 7.043, -7.597], [5.818, 4.859, -7.596], [7.286, 10.047, -7.55], [1.404, 1.856, -7.551], [4.333, 10.829, -6.087], [4.358, 1.073, -6.087], [2.984, 4.067, -6.082], [5.708, 7.835, -6.082], [2.721, 9.958, -6.074], [5.97, 1.945, -6.074], [5.922, 9.849, -6.068], [2.769, 2.054, -6.069], [2.847, 5.999, -6.083], [5.844, 5.903, -6.083], [5.802, 4.873, -4.557], [2.89, 7.029, -4.557], [7.328, 10.013, -4.557], [1.364, 1.888, -4.557], [4.192, 3.996, -4.557], [4.5, 7.906, -4.557], [1.58, 3.888, -4.557], [7.111, 8.013, -4.557], [4.309, 0.045, -4.557], [4.382, 11.857, -4.557], [4.339, 10.824, -3.038], [4.352, 1.078, -3.038], [2.982, 4.062, -3.038], [5.709, 7.839, -3.038], [2.729, 9.947, -3.038], [5.962, 1.955, -3.038], [5.926, 9.839, -3.038], [2.766, 2.062, -3.038], [2.847, 5.996, -3.038], [5.844, 5.906, -3.038], [5.802, 4.873, -1.519], [2.89, 7.029, -1.519], [7.328, 10.013, -1.519], [1.364, 1.888, -1.519], [4.192, 3.996, -1.519], [4.5, 7.906, -1.519], [1.58, 3.888, -1.519], [7.111, 8.013, -1.519], [4.309, 0.045, -1.519], [4.382, 11.857, -1.519], [4.339, 10.824, 0.0], [4.352, 1.078, 0.0], [2.982, 4.062, 0.0], [5.709, 7.839, 0.0], [2.729, 9.947, 0.0], [5.962, 1.955, 0.0], [5.926, 9.839, 0.0], [2.766, 2.062, 0.0], [2.847, 5.996, 0.0], [5.844, 5.906, 0.0], [5.802, 4.873, 1.519], [2.89, 7.029, 1.519], [7.328, 10.013, 1.519], [1.364, 1.888, 1.519], [4.192, 3.996, 1.519], [4.5, 7.906, 1.519], [1.58, 3.888, 1.519], [7.111, 8.013, 1.519], [4.309, 0.045, 1.519], [4.382, 11.857, 1.519], [4.339, 10.824, 3.038], [4.352, 1.078, 3.038], [2.982, 4.062, 3.038], [5.709, 7.839, 3.038], [2.729, 9.947, 3.038], [5.962, 1.955, 3.038], [5.926, 9.839, 3.038], [2.766, 2.062, 3.038], [2.847, 5.996, 3.038], [5.844, 5.906, 3.038], [5.802, 4.873, 4.557], [2.89, 7.029, 4.557], [7.328, 10.013, 4.557], [1.364, 1.888, 4.557], [4.192, 3.996, 4.557], [4.5, 7.906, 4.557], [1.58, 3.888, 4.557], [7.111, 8.013, 4.557], [4.309, 0.045, 4.557], [4.382, 11.857, 4.557], [4.333, 10.827, 6.084], [4.359, 1.074, 6.085], [2.983, 4.067, 6.079], [5.708, 7.834, 6.079], [2.722, 9.955, 6.072], [5.97, 1.946, 6.072], [5.922, 9.848, 6.065], [2.769, 2.053, 6.065], [2.846, 5.998, 6.081], [5.845, 5.903, 6.081], [1.405, 1.855, 7.546], [7.286, 10.046, 7.546], [2.872, 7.044, 7.593], [5.82, 4.858, 7.593], [4.48, 7.934, 7.584], [4.212, 3.968, 7.583], [7.096, 8.03, 7.59], [1.595, 3.871, 7.59], [4.382, 11.82, 7.625], [4.31, 0.081, 7.625], [5.807, 5.923, 9.105], [2.884, 5.978, 9.104], [5.884, 9.891, 9.076], [2.807, 2.01, 9.074], [5.645, 7.849, 9.134], [3.047, 4.051, 9.134], [6.072, 1.848, 9.1], [2.62, 10.052, 9.1], [4.421, 1.104, 9.179], [4.271, 10.798, 9.179], [4.393, 3.715, 10.479], [4.299, 8.183, 10.483], [7.175, 10.073, 10.51], [1.519, 1.828, 10.509], [7.044, 8.005, 10.512], [1.648, 3.894, 10.512], [5.837, 4.864, 10.607], [2.854, 7.036, 10.606], [4.324, 0.24, 10.815], [4.361, 11.662, 10.815], [2.879, 11.903, 12.193], [5.314, 10.766, 12.364], [3.374, 1.143, 12.362], [4.461, 3.337, 12.387], [4.231, 8.57, 12.388], [6.718, 7.488, 12.415], [1.97, 4.426, 12.414], [7.651, 9.716, 12.736], [1.033, 2.192, 12.731], [3.195, 6.43, 12.786], [5.485, 5.488, 12.782], [3.609, 10.266, 14.142], [5.077, 1.642, 14.141], [2.814, 2.686, 14.161], [6.946, 11.409, 14.139], [1.738, 0.501, 14.138], [5.87, 9.223, 14.171], [7.245, 5.955, 14.295], [2.53, 8.111, 14.27], [6.149, 3.803, 14.262], [4.888, 7.103, 14.285], [3.792, 4.81, 14.28], [3.422, 1.076, 15.889], [4.484, 3.22, 15.933], [5.515, 5.427, 15.942], [6.59, 7.604, 15.945], [7.62, 9.77, 15.86], [8.69, 11.907, 15.844], [1.06, 2.144, 15.854], [2.096, 4.303, 15.941], [3.164, 6.482, 15.948], [4.197, 8.691, 15.946], [5.256, 10.838, 15.895], [5.158, 1.605, 17.592], [6.205, 3.765, 17.605], [7.242, 5.953, 17.611], [2.48, 8.141, 17.613], [3.511, 10.319, 17.602], [1.707, 0.546, 17.596], [2.758, 2.692, 17.608], [3.832, 4.845, 17.626], [4.858, 7.05, 17.624], [5.921, 9.218, 17.609], [6.972, 11.378, 17.59], [1.045, 2.157, 19.322], [2.095, 4.318, 19.304], [3.158, 6.486, 19.29], [4.185, 8.69, 19.288], [5.26, 10.842, 19.306], [3.427, 1.087, 19.317], [4.507, 3.216, 19.31], [5.537, 5.395, 19.3], [6.583, 7.582, 19.301], [7.621, 9.77, 19.308], [8.667, 11.929, 19.321], [2.762, 2.697, 21.017], [3.82, 4.845, 20.967], [4.854, 7.054, 20.968], [5.923, 9.229, 20.976], [6.958, 11.39, 21.06], [5.136, 1.628, 21.068], [6.205, 3.766, 21.052], [7.233, 5.934, 20.971], [2.501, 8.109, 20.974], [3.534, 10.315, 20.981], [1.711, 0.557, 21.023]]}}, {"contact_face": "(110)", "contact_strains_percent": [6.7, -5.3], "area_angstrom2": 69.1, "formula": "Ga60Ni88O90", "electron_barrier_eV": 1.28, "hole_barrier_eV": 2.91, "interface_energy_J_per_m2": 2.23, "k_mesh": [6, 2, 1], "largest_force_eV_per_angstrom": 0.118, "relaxation_settled": true, "thickest_mixed_layer_angstrom": 0.0, "contact_atoms": 88, "contact_atoms_over_3.6_angstrom_from_the_semiconductors": 56, "structure_from_the_learned_potential": {"lattice_angstrom": [[5.808, 0.0, 0.0], [2.884, 11.902, 0.0], [-1.454, -5.964, 36.528]], "species": ["Ni", "Ni", "Ni", "Ni", "Ni", "Ni", "Ni", "Ni", "Ni", "Ni", "Ni", "Ni", "Ni", "Ni", "Ni", "Ni", "Ni", "Ni", "Ni", "Ni", "Ni", "Ni", "Ni", "Ni", "Ga", "Ga", "O", "O", "O", "O", "Ga", "Ga", "O", "O", "O", "O", "Ga", "Ga", "O", "Ga", "Ga", "O", "O", "O", "O", "O", "O", "O", "Ga", "Ga", "O", "O", "Ga", "Ga", "Ga", "Ga", "Ga", "Ga", "O", "O", "O", "O", "O", "O", "Ga", "Ga", "Ga", "Ga", "O", "O", "O", "O", "O", "O", "Ga", "Ga", "Ga", "Ga", "O", "O", "O", "O", "O", "O", "Ga", "Ga", "Ga", "Ga", "O", "O", "O", "O", "O", "O", "Ga", "Ga", "Ga", "Ga", "O", "O", "O", "O", "O", "O", "Ga", "Ga", "Ga", "Ga", "O", "O", "O", "O", "O", "O", "Ga", "Ga", "Ga", "Ga", "O", "O", "O", "O", "O", "O", "Ga", "Ga", "Ga", "Ga", "O", "O", "O", "O", "O", "O", "Ga", "Ga", "Ga", "Ga", "O", "O", "O", "O", "O", "O", "Ga", "Ga", "O", "O", "Ga", "Ga", "O", "O", "O", "O", "O", "O", "Ga", "O", "Ga", "O", "Ga", "Ga", "O", "O", "O", "O", "Ga", "Ga", "O", "O", "O", "O", "Ga", "Ga", "Ni", "Ni", "Ni", "Ni", "Ni", "Ni", "Ni", "Ni", "Ni", "Ni", "Ni", "Ni", "Ni", "Ni", "Ni", "Ni", "Ni", "Ni", "Ni", "Ni", "Ni", "Ni", "Ni", "Ni", "Ni", "Ni", "Ni", "Ni", "Ni", "Ni", "Ni", "Ni", "Ni", "Ni", "Ni", "Ni", "Ni", "Ni", "Ni", "Ni", "Ni", "Ni", "Ni", "Ni", "Ni", "Ni", "Ni", "Ni", "Ni", "Ni", "Ni", "Ni", "Ni", "Ni", "Ni", "Ni", "Ni", "Ni", "Ni", "Ni", "Ni", "Ni", "Ni", "Ni"], "cartesian_positions_angstrom": [[5.64, 2.215, -14.741], [3.046, 9.669, -14.737], [3.812, 0.733, -14.687], [4.874, 11.153, -14.687], [1.633, 3.704, -14.633], [7.053, 8.18, -14.631], [3.428, 5.205, -14.568], [5.257, 6.682, -14.569], [5.041, 8.96, -13.516], [3.649, 2.93, -13.519], [8.692, 11.895, -13.524], [5.472, 4.473, -13.426], [3.219, 7.415, -13.424], [1.824, 1.467, -13.434], [6.866, 10.421, -13.433], [7.248, 5.945, -13.194], [5.602, 2.237, -12.414], [3.092, 9.653, -12.407], [1.691, 3.629, -12.309], [7.006, 8.262, -12.309], [3.864, 0.708, -12.324], [4.83, 11.185, -12.323], [3.532, 5.033, -12.183], [5.164, 6.86, -12.182], [2.908, 6.884, -10.774], [5.782, 5.014, -10.773], [4.182, 4.051, -10.666], [4.507, 7.848, -10.67], [4.319, 0.04, -10.664], [4.376, 11.862, -10.666], [7.361, 10.058, -10.516], [1.328, 1.843, -10.514], [1.453, 3.88, -10.455], [7.239, 8.019, -10.451], [2.76, 2.065, -9.165], [5.93, 9.834, -9.168], [4.324, 1.064, -9.139], [4.367, 10.836, -9.142], [2.846, 5.992, -9.139], [2.986, 4.081, -9.122], [5.704, 7.818, -9.124], [5.845, 5.908, -9.139], [2.756, 9.982, -9.067], [5.933, 1.921, -9.066], [4.29, 0.042, -7.604], [4.404, 11.858, -7.606], [4.19, 3.969, -7.611], [4.5, 7.932, -7.614], [2.888, 7.048, -7.628], [5.802, 4.853, -7.628], [7.11, 8.031, -7.596], [1.581, 3.869, -7.596], [7.337, 10.013, -7.545], [1.353, 1.887, -7.545], [4.351, 10.826, -6.076], [4.34, 1.076, -6.075], [2.986, 4.081, -6.073], [5.704, 7.82, -6.075], [2.746, 9.94, -6.065], [5.945, 1.962, -6.065], [5.929, 9.835, -6.086], [2.761, 2.066, -6.085], [2.853, 6.012, -6.101], [5.843, 5.89, -6.102], [5.802, 4.873, -4.557], [2.89, 7.029, -4.557], [7.328, 10.013, -4.557], [1.364, 1.888, -4.557], [4.192, 3.996, -4.557], [4.5, 7.906, -4.557], [1.58, 3.888, -4.557], [7.111, 8.013, -4.557], [4.309, 0.045, -4.557], [4.382, 11.857, -4.557], [4.339, 10.824, -3.038], [4.352, 1.078, -3.038], [2.982, 4.062, -3.038], [5.709, 7.839, -3.038], [2.729, 9.947, -3.038], [5.962, 1.955, -3.038], [5.926, 9.839, -3.038], [2.766, 2.062, -3.038], [2.847, 5.996, -3.038], [5.844, 5.906, -3.038], [5.802, 4.873, -1.519], [2.89, 7.029, -1.519], [7.328, 10.013, -1.519], [1.364, 1.888, -1.519], [4.192, 3.996, -1.519], [4.5, 7.906, -1.519], [1.58, 3.888, -1.519], [7.111, 8.013, -1.519], [4.309, 0.045, -1.519], [4.382, 11.857, -1.519], [4.339, 10.824, 0.0], [4.352, 1.078, 0.0], [2.982, 4.062, 0.0], [5.709, 7.839, 0.0], [2.729, 9.947, 0.0], [5.962, 1.955, 0.0], [5.926, 9.839, 0.0], [2.766, 2.062, 0.0], [2.847, 5.996, 0.0], [5.844, 5.906, 0.0], [5.802, 4.873, 1.519], [2.89, 7.029, 1.519], [7.328, 10.013, 1.519], [1.364, 1.888, 1.519], [4.192, 3.996, 1.519], [4.5, 7.906, 1.519], [1.58, 3.888, 1.519], [7.111, 8.013, 1.519], [4.309, 0.045, 1.519], [4.382, 11.857, 1.519], [4.339, 10.824, 3.038], [4.352, 1.078, 3.038], [2.982, 4.062, 3.038], [5.709, 7.839, 3.038], [2.729, 9.947, 3.038], [5.962, 1.955, 3.038], [5.926, 9.839, 3.038], [2.766, 2.062, 3.038], [2.847, 5.996, 3.038], [5.844, 5.906, 3.038], [5.802, 4.873, 4.557], [2.89, 7.029, 4.557], [7.328, 10.013, 4.557], [1.364, 1.888, 4.557], [4.192, 3.996, 4.557], [4.5, 7.906, 4.557], [1.58, 3.888, 4.557], [7.111, 8.013, 4.557], [4.309, 0.045, 4.557], [4.382, 11.857, 4.557], [4.351, 10.826, 6.075], [4.341, 1.075, 6.076], [2.987, 4.081, 6.074], [5.704, 7.821, 6.073], [2.745, 9.942, 6.066], [5.946, 1.961, 6.064], [5.93, 9.836, 6.085], [2.762, 2.065, 6.086], [2.853, 6.012, 6.102], [5.844, 5.891, 6.101], [1.354, 1.889, 7.544], [7.337, 10.014, 7.546], [1.582, 3.871, 7.596], [7.11, 8.031, 7.596], [5.803, 4.854, 7.627], [2.889, 7.048, 7.629], [4.5, 7.933, 7.611], [4.191, 3.971, 7.612], [4.293, 0.043, 7.606], [4.403, 11.86, 7.604], [5.936, 1.921, 9.065], [2.756, 9.986, 9.067], [5.705, 7.821, 9.122], [5.846, 5.911, 9.136], [2.988, 4.083, 9.124], [2.848, 5.993, 9.14], [4.326, 1.066, 9.142], [4.367, 10.839, 9.141], [5.929, 9.837, 9.168], [2.763, 2.068, 9.17], [7.24, 8.02, 10.452], [1.455, 3.886, 10.457], [7.36, 10.059, 10.516], [1.331, 1.845, 10.514], [4.378, 11.864, 10.664], [4.32, 0.041, 10.665], [4.508, 7.848, 10.667], [4.186, 4.05, 10.668], [5.783, 5.019, 10.772], [2.909, 6.885, 10.775], [5.159, 6.865, 12.18], [3.533, 5.032, 12.182], [3.862, 0.709, 12.322], [4.826, 11.188, 12.321], [7.004, 8.261, 12.306], [1.689, 3.63, 12.309], [5.597, 2.243, 12.408], [3.091, 9.654, 12.405], [7.244, 5.945, 13.192], [1.819, 1.468, 13.433], [6.863, 10.422, 13.432], [3.215, 7.416, 13.424], [5.47, 4.472, 13.43], [8.687, 11.896, 13.523], [5.038, 8.96, 13.516], [3.646, 2.929, 13.518], [3.42, 5.202, 14.567], [5.25, 6.679, 14.567], [7.046, 8.177, 14.63], [1.628, 3.699, 14.633], [4.868, 11.15, 14.684], [3.805, 0.729, 14.686], [5.634, 2.211, 14.738], [3.04, 9.665, 14.735], [7.235, 5.935, 15.737], [3.245, 7.415, 15.835], [5.054, 8.903, 15.887], [8.678, 11.885, 15.935], [6.849, 10.408, 15.882], [1.817, 1.459, 15.884], [3.611, 2.964, 15.89], [5.418, 4.454, 15.837], [7.055, 8.158, 17.041], [3.044, 9.654, 17.094], [4.86, 11.14, 17.108], [5.615, 2.208, 17.097], [3.8, 0.721, 17.109], [1.604, 3.705, 17.043], [3.414, 5.196, 17.001], [5.245, 6.668, 17.001], [6.853, 10.398, 18.29], [8.674, 11.88, 18.34], [1.804, 1.46, 18.291], [5.411, 4.447, 18.237], [3.608, 2.954, 18.265], [7.232, 5.929, 18.187], [3.245, 7.412, 18.237], [5.049, 8.905, 18.263], [3.801, 0.714, 19.526], [5.611, 2.204, 19.486], [1.6, 3.7, 19.433], [5.239, 6.67, 19.418], [3.416, 5.186, 19.418], [7.055, 8.156, 19.43], [3.044, 9.653, 19.484], [4.854, 11.143, 19.525], [3.608, 2.947, 20.639], [5.403, 4.452, 20.644], [7.232, 5.928, 20.591], [5.049, 8.91, 20.637], [3.254, 7.404, 20.642], [6.856, 10.398, 20.691], [8.674, 11.879, 20.789], [1.8, 1.458, 20.692]]}, "structure_relaxed_in_r2scan": {"lattice_angstrom": [[5.808, 0.0, 0.0], [2.884, 11.902, 0.0], [-1.454, -5.965, 36.665]], "species": ["Ni", "Ni", "Ni", "Ni", "Ni", "Ni", "Ni", "Ni", "Ni", "Ni", "Ni", "Ni", "Ni", "Ni", "Ni", "Ni", "Ni", "Ni", "Ni", "Ni", "Ni", "Ni", "Ni", "Ni", "Ga", "Ga", "O", "O", "O", "O", "Ga", "Ga", "O", "O", "O", "O", "Ga", "Ga", "O", "Ga", "Ga", "O", "O", "O", "O", "O", "O", "O", "Ga", "Ga", "O", "O", "Ga", "Ga", "Ga", "Ga", "Ga", "Ga", "O", "O", "O", "O", "O", "O", "Ga", "Ga", "Ga", "Ga", "O", "O", "O", "O", "O", "O", "Ga", "Ga", "Ga", "Ga", "O", "O", "O", "O", "O", "O", "Ga", "Ga", "Ga", "Ga", "O", "O", "O", "O", "O", "O", "Ga", "Ga", "Ga", "Ga", "O", "O", "O", "O", "O", "O", "Ga", "Ga", "Ga", "Ga", "O", "O", "O", "O", "O", "O", "Ga", "Ga", "Ga", "Ga", "O", "O", "O", "O", "O", "O", "Ga", "Ga", "Ga", "Ga", "O", "O", "O", "O", "O", "O", "Ga", "Ga", "Ga", "Ga", "O", "O", "O", "O", "O", "O", "Ga", "Ga", "O", "O", "Ga", "Ga", "O", "O", "O", "O", "O", "O", "Ga", "O", "Ga", "O", "Ga", "Ga", "O", "O", "O", "O", "Ga", "Ga", "O", "O", "O", "O", "Ga", "Ga", "Ni", "Ni", "Ni", "Ni", "Ni", "Ni", "Ni", "Ni", "Ni", "Ni", "Ni", "Ni", "Ni", "Ni", "Ni", "Ni", "Ni", "Ni", "Ni", "Ni", "Ni", "Ni", "Ni", "Ni", "Ni", "Ni", "Ni", "Ni", "Ni", "Ni", "Ni", "Ni", "Ni", "Ni", "Ni", "Ni", "Ni", "Ni", "Ni", "Ni", "Ni", "Ni", "Ni", "Ni", "Ni", "Ni", "Ni", "Ni", "Ni", "Ni", "Ni", "Ni", "Ni", "Ni", "Ni", "Ni", "Ni", "Ni", "Ni", "Ni", "Ni", "Ni", "Ni", "Ni"], "cartesian_positions_angstrom": [[5.633, 2.226, -14.761], [3.057, 9.668, -14.761], [3.819, 0.726, -14.726], [4.871, 11.168, -14.726], [1.627, 3.713, -14.689], [7.063, 8.181, -14.689], [3.435, 5.197, -14.636], [5.255, 6.697, -14.636], [5.047, 8.948, -13.563], [3.644, 2.946, -13.563], [8.691, 11.898, -13.524], [5.465, 4.487, -13.472], [3.226, 7.408, -13.473], [1.827, 1.468, -13.441], [6.863, 10.426, -13.441], [7.249, 5.947, -13.239], [5.574, 2.276, -12.416], [3.117, 9.618, -12.415], [1.679, 3.639, -12.34], [7.012, 8.256, -12.34], [3.85, 0.731, -12.321], [4.84, 11.164, -12.321], [3.528, 5.057, -12.208], [5.163, 6.838, -12.209], [2.912, 6.908, -10.758], [5.779, 4.99, -10.758], [4.196, 4.009, -10.667], [4.495, 7.889, -10.668], [4.314, 0.018, -10.648], [4.378, 11.881, -10.648], [7.37, 10.042, -10.492], [1.322, 1.857, -10.492], [1.464, 3.879, -10.432], [7.227, 8.02, -10.432], [2.759, 2.057, -9.14], [5.932, 9.844, -9.14], [4.322, 1.044, -9.134], [4.369, 10.856, -9.134], [2.856, 5.982, -9.141], [2.998, 4.07, -9.133], [5.693, 7.83, -9.133], [5.835, 5.918, -9.141], [2.771, 9.978, -9.046], [5.92, 1.922, -9.046], [4.292, 0.032, -7.593], [4.4, 11.869, -7.593], [4.192, 3.987, -7.608], [4.5, 7.913, -7.608], [2.886, 7.034, -7.63], [5.805, 4.866, -7.63], [7.11, 8.022, -7.583], [1.582, 3.878, -7.583], [7.337, 10.003, -7.543], [1.354, 1.897, -7.544], [4.349, 10.828, -6.077], [4.342, 1.072, -6.077], [2.985, 4.078, -6.079], [5.706, 7.823, -6.079], [2.744, 9.947, -6.058], [5.948, 1.954, -6.058], [5.929, 9.838, -6.077], [2.762, 2.063, -6.077], [2.851, 6.008, -6.094], [5.841, 5.893, -6.094], [5.802, 4.873, -4.557], [2.89, 7.029, -4.557], [7.328, 10.013, -4.557], [1.364, 1.888, -4.557], [4.192, 3.996, -4.557], [4.5, 7.906, -4.557], [1.58, 3.888, -4.557], [7.111, 8.013, -4.557], [4.309, 0.045, -4.557], [4.382, 11.857, -4.557], [4.339, 10.824, -3.038], [4.352, 1.078, -3.038], [2.982, 4.062, -3.038], [5.709, 7.839, -3.038], [2.729, 9.947, -3.038], [5.962, 1.955, -3.038], [5.926, 9.839, -3.038], [2.766, 2.062, -3.038], [2.847, 5.996, -3.038], [5.844, 5.906, -3.038], [5.802, 4.873, -1.519], [2.89, 7.029, -1.519], [7.328, 10.013, -1.519], [1.364, 1.888, -1.519], [4.192, 3.996, -1.519], [4.5, 7.906, -1.519], [1.58, 3.888, -1.519], [7.111, 8.013, -1.519], [4.309, 0.045, -1.519], [4.382, 11.857, -1.519], [4.339, 10.824, 0.0], [4.352, 1.078, 0.0], [2.982, 4.062, 0.0], [5.709, 7.839, 0.0], [2.729, 9.947, 0.0], [5.962, 1.955, 0.0], [5.926, 9.839, 0.0], [2.766, 2.062, 0.0], [2.847, 5.996, 0.0], [5.844, 5.906, 0.0], [5.802, 4.873, 1.519], [2.89, 7.029, 1.519], [7.328, 10.013, 1.519], [1.364, 1.888, 1.519], [4.192, 3.996, 1.519], [4.5, 7.906, 1.519], [1.58, 3.888, 1.519], [7.111, 8.013, 1.519], [4.309, 0.045, 1.519], [4.382, 11.857, 1.519], [4.339, 10.824, 3.038], [4.352, 1.078, 3.038], [2.982, 4.062, 3.038], [5.709, 7.839, 3.038], [2.729, 9.947, 3.038], [5.962, 1.955, 3.038], [5.926, 9.839, 3.038], [2.766, 2.062, 3.038], [2.847, 5.996, 3.038], [5.844, 5.906, 3.038], [5.802, 4.873, 4.557], [2.89, 7.029, 4.557], [7.328, 10.013, 4.557], [1.364, 1.888, 4.557], [4.192, 3.996, 4.557], [4.5, 7.906, 4.557], [1.58, 3.888, 4.557], [7.111, 8.013, 4.557], [4.309, 0.045, 4.557], [4.382, 11.857, 4.557], [4.349, 10.827, 6.074], [4.342, 1.074, 6.074], [2.984, 4.078, 6.077], [5.707, 7.823, 6.077], [2.744, 9.945, 6.056], [5.948, 1.956, 6.056], [5.93, 9.839, 6.075], [2.761, 2.063, 6.074], [2.85, 6.008, 6.092], [5.842, 5.894, 6.092], [1.355, 1.897, 7.539], [7.336, 10.003, 7.539], [1.582, 3.879, 7.578], [7.108, 8.022, 7.578], [5.806, 4.865, 7.626], [2.885, 7.036, 7.626], [4.497, 7.916, 7.602], [4.193, 3.984, 7.602], [4.291, 0.031, 7.588], [4.4, 11.869, 7.588], [5.921, 1.923, 9.04], [2.77, 9.976, 9.04], [5.691, 7.83, 9.126], [5.833, 5.918, 9.135], [2.999, 4.069, 9.125], [2.857, 5.981, 9.135], [4.323, 1.046, 9.126], [4.368, 10.853, 9.126], [5.931, 9.843, 9.133], [2.759, 2.055, 9.133], [7.223, 8.018, 10.418], [1.466, 3.881, 10.42], [7.367, 10.042, 10.485], [1.323, 1.856, 10.485], [4.377, 11.88, 10.638], [4.314, 0.018, 10.638], [4.49, 7.894, 10.659], [4.2, 4.002, 10.658], [5.781, 4.99, 10.75], [2.909, 6.908, 10.75], [5.156, 6.837, 12.194], [3.524, 5.052, 12.192], [3.842, 0.729, 12.306], [4.836, 11.158, 12.305], [7.006, 8.251, 12.323], [1.674, 3.636, 12.325], [5.564, 2.277, 12.392], [3.114, 9.611, 12.394], [7.241, 5.942, 13.218], [1.818, 1.464, 13.421], [6.858, 10.42, 13.419], [3.218, 7.401, 13.454], [5.457, 4.482, 13.456], [8.683, 11.892, 13.502], [5.041, 8.942, 13.545], [3.635, 2.94, 13.544], [3.425, 5.189, 14.617], [5.246, 6.69, 14.618], [7.055, 8.172, 14.669], [1.618, 3.704, 14.67], [4.862, 11.161, 14.706], [3.81, 0.718, 14.706], [5.624, 2.218, 14.738], [3.048, 9.66, 14.738], [7.238, 5.937, 15.806], [3.246, 7.41, 15.888], [5.055, 8.91, 15.922], [8.68, 11.888, 15.949], [6.865, 10.4, 15.907], [1.805, 1.473, 15.907], [3.615, 2.964, 15.922], [5.424, 4.464, 15.888], [7.055, 8.165, 17.09], [3.05, 9.658, 17.137], [4.868, 11.143, 17.131], [5.618, 2.212, 17.137], [3.8, 0.727, 17.131], [1.612, 3.706, 17.091], [3.421, 5.198, 17.072], [5.245, 6.673, 17.073], [6.859, 10.399, 18.333], [8.679, 11.885, 18.381], [1.807, 1.468, 18.333], [5.417, 4.448, 18.31], [3.612, 2.958, 18.321], [7.236, 5.934, 18.261], [3.248, 7.42, 18.31], [5.054, 8.91, 18.321], [3.803, 0.719, 19.571], [5.612, 2.211, 19.553], [1.606, 3.705, 19.506], [5.24, 6.676, 19.512], [3.424, 5.19, 19.512], [7.058, 8.161, 19.506], [3.052, 9.654, 19.553], [4.862, 11.146, 19.571], [3.61, 2.954, 20.722], [5.42, 4.445, 20.736], [7.236, 5.932, 20.693], [5.053, 8.911, 20.722], [3.244, 7.42, 20.736], [6.862, 10.411, 20.756], [8.678, 11.883, 20.837], [1.802, 1.454, 20.756]]}}, {"contact_face": "(110)", "contact_strains_percent": [6.6, -5.2], "area_angstrom2": 69.1, "formula": "Ga64Ni89O96", "electron_barrier_eV": 1.31, "hole_barrier_eV": 2.87, "interface_energy_J_per_m2": 2.29, "k_mesh": [6, 2, 1], "largest_force_eV_per_angstrom": 0.107, "relaxation_settled": true, "thickest_mixed_layer_angstrom": 0.0, "contact_atoms": 89, "contact_atoms_over_3.6_angstrom_from_the_semiconductors": 57, "structure_from_the_learned_potential": {"lattice_angstrom": [[5.808, 0.0, 0.0], [2.884, 11.902, 0.0], [-0.134, -4.497, 38.202]], "species": ["Ni", "Ni", "Ni", "Ni", "Ni", "Ni", "Ni", "Ni", "Ni", "Ni", "Ni", "Ni", "Ni", "Ni", "Ni", "Ni", "Ni", "Ni", "Ni", "Ni", "Ni", "Ni", "Ni", "Ni", "Ni", "Ga", "Ga", "O", "O", "O", "O", "O", "O", "Ga", "Ga", "O", "O", "O", "O", "Ga", "Ga", "Ga", "Ga", "O", "O", "Ga", "Ga", "O", "O", "O", "O", "O", "O", "Ga", "Ga", "O", "O", "O", "O", "O", "Ga", "O", "Ga", "Ga", "Ga", "Ga", "Ga", "Ga", "Ga", "O", "O", "O", "O", "O", "O", "Ga", "Ga", "Ga", "Ga", "O", "O", "O", "O", "O", "O", "Ga", "Ga", "Ga", "Ga", "O", "O", "O", "O", "O", "O", "Ga", "Ga", "Ga", "Ga", "O", "O", "O", "O", "O", "O", "Ga", "Ga", "Ga", "Ga", "O", "O", "O", "O", "O", "O", "Ga", "Ga", "Ga", "Ga", "O", "O", "O", "O", "O", "O", "Ga", "Ga", "Ga", "Ga", "O", "O", "O", "O", "O", "O", "Ga", "Ga", "Ga", "Ga", "O", "O", "O", "O", "O", "O", "Ga", "Ga", "Ga", "Ga", "O", "O", "O", "O", "O", "O", "Ga", "Ga", "O", "O", "O", "Ga", "O", "Ga", "O", "O", "O", "Ga", "O", "Ga", "O", "O", "O", "O", "Ga", "Ga", "Ga", "Ga", "O", "O", "O", "O", "O", "Ga", "Ga", "O", "Ni", "Ni", "Ni", "Ni", "Ni", "Ni", "Ni", "Ni", "Ni", "Ni", "Ni", "Ni", "Ni", "Ni", "Ni", "Ni", "Ni", "Ni", "Ni", "Ni", "Ni", "Ni", "Ni", "Ni", "Ni", "Ni", "Ni", "Ni", "Ni", "Ni", "Ni", "Ni", "Ni", "Ni", "Ni", "Ni", "Ni", "Ni", "Ni", "Ni", "Ni", "Ni", "Ni", "Ni", "Ni", "Ni", "Ni", "Ni", "Ni", "Ni", "Ni", "Ni", "Ni", "Ni", "Ni", "Ni", "Ni", "Ni", "Ni", "Ni", "Ni", "Ni", "Ni", "Ni"], "cartesian_positions_angstrom": [[4.557, 8.217, -16.454], [4.159, 3.682, -16.409], [2.353, 5.195, -16.361], [6.374, 6.718, -16.356], [2.723, 9.681, -16.259], [5.983, 2.215, -16.23], [6.709, 11.162, -16.195], [1.987, 0.73, -16.183], [4.366, 5.951, -15.356], [6.185, 4.464, -15.123], [2.542, 7.439, -15.153], [6.514, 8.899, -15.135], [2.2, 3.0, -15.104], [4.674, 10.422, -15.033], [4.029, 1.464, -15.009], [2.89, 11.892, -14.828], [4.517, 8.15, -14.119], [4.205, 3.747, -14.09], [2.367, 5.254, -13.992], [6.365, 6.658, -13.985], [2.668, 9.557, -13.887], [6.039, 2.333, -13.87], [2.085, 0.925, -13.755], [6.612, 10.965, -13.762], [4.364, 5.948, -13.08], [4.304, 0.9, -12.34], [4.388, 10.999, -12.34], [6.0, 9.973, -12.099], [2.693, 1.925, -12.089], [2.784, 5.853, -12.131], [2.937, 9.87, -12.084], [5.936, 6.051, -12.123], [5.754, 2.032, -12.07], [2.981, 3.835, -12.009], [5.706, 8.067, -12.013], [4.348, 0.052, -10.67], [4.342, 11.844, -10.67], [7.132, 8.065, -10.673], [1.562, 3.836, -10.669], [2.863, 7.038, -10.676], [5.83, 4.861, -10.674], [7.415, 10.064, -10.639], [1.279, 1.833, -10.635], [4.212, 3.999, -10.589], [4.48, 7.903, -10.592], [4.335, 1.093, -9.146], [4.357, 10.804, -9.145], [2.832, 6.003, -9.148], [5.86, 5.898, -9.148], [2.755, 2.074, -9.126], [5.938, 9.824, -9.128], [2.748, 9.924, -9.108], [5.944, 1.976, -9.107], [2.983, 4.064, -9.057], [5.709, 7.837, -9.059], [4.309, 0.055, -7.62], [4.388, 11.844, -7.621], [7.109, 8.008, -7.61], [1.582, 3.892, -7.61], [4.198, 4.004, -7.582], [2.882, 7.025, -7.603], [4.492, 7.898, -7.584], [5.809, 4.876, -7.603], [7.328, 10.028, -7.594], [1.364, 1.872, -7.594], [4.339, 10.825, -6.081], [4.353, 1.076, -6.081], [2.983, 4.065, -6.055], [5.707, 7.837, -6.056], [2.729, 9.94, -6.086], [5.962, 1.962, -6.086], [5.923, 9.834, -6.091], [2.769, 2.067, -6.09], [2.843, 5.997, -6.084], [5.853, 5.905, -6.084], [5.802, 4.873, -4.557], [2.89, 7.029, -4.557], [7.328, 10.013, -4.557], [1.364, 1.888, -4.557], [4.192, 3.996, -4.557], [4.5, 7.906, -4.557], [1.58, 3.888, -4.557], [7.111, 8.013, -4.557], [4.309, 0.045, -4.557], [4.382, 11.857, -4.557], [4.339, 10.824, -3.038], [4.352, 1.078, -3.038], [2.982, 4.062, -3.038], [5.709, 7.839, -3.038], [2.729, 9.947, -3.038], [5.962, 1.955, -3.038], [5.926, 9.839, -3.038], [2.766, 2.062, -3.038], [2.847, 5.996, -3.038], [5.844, 5.906, -3.038], [5.802, 4.873, -1.519], [2.89, 7.029, -1.519], [7.328, 10.013, -1.519], [1.364, 1.888, -1.519], [4.192, 3.996, -1.519], [4.5, 7.906, -1.519], [1.58, 3.888, -1.519], [7.111, 8.013, -1.519], [4.309, 0.045, -1.519], [4.382, 11.857, -1.519], [4.339, 10.824, 0.0], [4.352, 1.078, 0.0], [2.982, 4.062, 0.0], [5.709, 7.839, 0.0], [2.729, 9.947, 0.0], [5.962, 1.955, 0.0], [5.926, 9.839, 0.0], [2.766, 2.062, 0.0], [2.847, 5.996, 0.0], [5.844, 5.906, 0.0], [5.802, 4.873, 1.519], [2.89, 7.029, 1.519], [7.328, 10.013, 1.519], [1.364, 1.888, 1.519], [4.192, 3.996, 1.519], [4.5, 7.906, 1.519], [1.58, 3.888, 1.519], [7.111, 8.013, 1.519], [4.309, 0.045, 1.519], [4.382, 11.857, 1.519], [4.339, 10.824, 3.038], [4.352, 1.078, 3.038], [2.982, 4.062, 3.038], [5.709, 7.839, 3.038], [2.729, 9.947, 3.038], [5.962, 1.955, 3.038], [5.926, 9.839, 3.038], [2.766, 2.062, 3.038], [2.847, 5.996, 3.038], [5.844, 5.906, 3.038], [5.802, 4.873, 4.557], [2.89, 7.029, 4.557], [7.328, 10.013, 4.557], [1.364, 1.888, 4.557], [4.192, 3.996, 4.557], [4.5, 7.906, 4.557], [1.58, 3.888, 4.557], [7.111, 8.013, 4.557], [4.309, 0.045, 4.557], [4.382, 11.857, 4.557], [4.338, 10.852, 6.11], [4.355, 1.073, 6.088], [2.986, 4.071, 6.068], [5.707, 7.822, 6.055], [2.733, 9.97, 6.065], [5.975, 1.935, 6.096], [5.919, 9.861, 6.067], [2.768, 2.054, 6.098], [2.84, 5.998, 6.088], [5.852, 5.89, 6.091], [7.285, 10.042, 7.513], [1.387, 1.856, 7.583], [7.082, 8.024, 7.556], [4.471, 7.94, 7.542], [4.227, 3.972, 7.573], [2.864, 7.071, 7.588], [1.597, 3.863, 7.622], [5.833, 4.862, 7.618], [4.304, 0.08, 7.642], [4.401, 11.824, 7.703], [2.673, 9.917, 9.011], [5.641, 7.82, 9.058], [5.866, 9.789, 9.072], [3.087, 4.146, 9.09], [2.914, 6.046, 9.117], [5.832, 5.938, 9.12], [6.01, 1.852, 9.16], [2.807, 2.108, 9.172], [4.357, 1.053, 9.227], [4.288, 10.756, 9.237], [7.257, 9.904, 10.429], [1.433, 2.211, 10.536], [4.46, 3.941, 10.476], [1.694, 4.106, 10.542], [4.331, 8.054, 10.51], [7.062, 7.961, 10.538], [6.837, 11.808, 10.602], [2.876, 6.95, 10.75], [5.875, 5.116, 10.795], [4.02, 11.241, 11.022], [1.929, 0.587, 12.174], [2.367, 5.097, 12.165], [3.084, 10.111, 12.219], [6.543, 6.969, 12.17], [4.212, 3.673, 12.276], [4.697, 8.384, 12.289], [6.879, 11.358, 12.405], [6.015, 2.233, 12.531], [4.488, 6.016, 13.2], [6.791, 9.086, 13.383], [2.734, 7.517, 13.381], [6.251, 4.533, 13.415], [2.235, 2.97, 13.46], [4.035, 1.545, 13.501], [4.937, 10.478, 13.598], [0.12, 0.114, 13.652], [6.53, 6.749, 14.542], [2.531, 5.264, 14.549], [2.906, 9.699, 14.654], [4.311, 3.76, 14.606], [4.732, 8.216, 14.623], [2.137, 0.776, 14.697], [6.877, 11.198, 14.754], [6.134, 2.297, 14.818], [6.379, 4.525, 15.834], [4.16, 1.502, 15.886], [6.698, 8.935, 15.843], [4.55, 5.986, 15.744], [2.378, 3.024, 15.873], [0.17, 0.006, 15.987], [4.866, 10.413, 15.944], [2.721, 7.46, 15.834], [4.406, 3.755, 17.018], [2.184, 0.748, 17.09], [4.703, 8.171, 17.075], [2.59, 5.247, 17.016], [6.204, 2.26, 17.129], [6.863, 11.138, 17.129], [2.866, 9.645, 17.096], [6.549, 6.714, 17.021], [2.418, 3.0, 18.259], [0.188, -0.021, 18.33], [2.729, 7.426, 18.301], [6.424, 4.503, 18.244], [4.204, 1.486, 18.23], [4.861, 10.372, 18.313], [6.688, 8.89, 18.29], [4.583, 5.967, 18.234], [6.23, 2.238, 19.473], [6.877, 11.111, 19.471], [6.573, 6.691, 19.51], [4.429, 3.736, 19.398], [2.204, 0.72, 19.46], [2.874, 9.617, 19.526], [4.709, 8.141, 19.538], [2.613, 5.223, 19.478], [4.223, 1.467, 20.554], [4.879, 10.347, 20.694], [4.592, 5.95, 20.703], [2.424, 2.966, 20.641], [0.212, -0.032, 20.687], [6.708, 8.864, 20.737], [2.744, 7.406, 20.806], [6.434, 4.479, 20.648]]}, "structure_relaxed_in_r2scan": {"lattice_angstrom": [[5.808, 0.0, 0.0], [2.884, 11.902, 0.0], [-0.13, -4.457, 38.401]], "species": ["Ni", "Ni", "Ni", "Ni", "Ni", "Ni", "Ni", "Ni", "Ni", "Ni", "Ni", "Ni", "Ni", "Ni", "Ni", "Ni", "Ni", "Ni", "Ni", "Ni", "Ni", "Ni", "Ni", "Ni", "Ni", "Ga", "Ga", "O", "O", "O", "O", "O", "O", "Ga", "Ga", "O", "O", "O", "O", "Ga", "Ga", "Ga", "Ga", "O", "O", "Ga", "Ga", "O", "O", "O", "O", "O", "O", "Ga", "Ga", "O", "O", "O", "O", "O", "Ga", "O", "Ga", "Ga", "Ga", "Ga", "Ga", "Ga", "Ga", "O", "O", "O", "O", "O", "O", "Ga", "Ga", "Ga", "Ga", "O", "O", "O", "O", "O", "O", "Ga", "Ga", "Ga", "Ga", "O", "O", "O", "O", "O", "O", "Ga", "Ga", "Ga", "Ga", "O", "O", "O", "O", "O", "O", "Ga", "Ga", "Ga", "Ga", "O", "O", "O", "O", "O", "O", "Ga", "Ga", "Ga", "Ga", "O", "O", "O", "O", "O", "O", "Ga", "Ga", "Ga", "Ga", "O", "O", "O", "O", "O", "O", "Ga", "Ga", "Ga", "Ga", "O", "O", "O", "O", "O", "O", "Ga", "Ga", "Ga", "Ga", "O", "O", "O", "O", "O", "O", "Ga", "Ga", "O", "O", "O", "Ga", "O", "Ga", "O", "O", "O", "Ga", "O", "Ga", "O", "O", "O", "O", "Ga", "Ga", "Ga", "Ga", "O", "O", "O", "O", "O", "Ga", "Ga", "O", "Ni", "Ni", "Ni", "Ni", "Ni", "Ni", "Ni", "Ni", "Ni", "Ni", "Ni", "Ni", "Ni", "Ni", "Ni", "Ni", "Ni", "Ni", "Ni", "Ni", "Ni", "Ni", "Ni", "Ni", "Ni", "Ni", "Ni", "Ni", "Ni", "Ni", "Ni", "Ni", "Ni", "Ni", "Ni", "Ni", "Ni", "Ni", "Ni", "Ni", "Ni", "Ni", "Ni", "Ni", "Ni", "Ni", "Ni", "Ni", "Ni", "Ni", "Ni", "Ni", "Ni", "Ni", "Ni", "Ni", "Ni", "Ni", "Ni", "Ni", "Ni", "Ni", "Ni", "Ni"], "cartesian_positions_angstrom": [[4.542, 8.215, -16.507], [4.167, 3.687, -16.478], [2.358, 5.203, -16.429], [6.355, 6.705, -16.42], [2.724, 9.69, -16.347], [5.981, 2.211, -16.329], [6.701, 11.15, -16.285], [2.001, 0.746, -16.277], [4.359, 5.951, -15.388], [6.167, 4.464, -15.186], [2.548, 7.439, -15.204], [6.525, 8.913, -15.201], [2.185, 2.988, -15.183], [4.679, 10.426, -15.076], [4.026, 1.467, -15.062], [2.89, 11.898, -14.945], [4.546, 8.136, -14.169], [4.169, 3.764, -14.15], [2.329, 5.224, -14.039], [6.389, 6.684, -14.032], [2.682, 9.549, -13.93], [6.025, 2.351, -13.918], [2.073, 0.888, -13.816], [6.628, 11.008, -13.82], [4.357, 5.951, -13.113], [4.281, 0.929, -12.316], [4.413, 10.972, -12.317], [6.012, 9.943, -12.107], [2.683, 1.959, -12.102], [2.769, 5.856, -12.112], [2.937, 9.883, -12.086], [5.939, 6.047, -12.106], [5.757, 2.018, -12.078], [3.004, 3.868, -11.994], [5.688, 8.036, -11.996], [4.336, 0.042, -10.668], [4.356, 11.857, -10.666], [7.123, 8.062, -10.645], [1.572, 3.839, -10.643], [2.853, 7.023, -10.67], [5.842, 4.878, -10.668], [7.425, 10.053, -10.662], [1.27, 1.846, -10.659], [4.232, 3.994, -10.566], [4.462, 7.907, -10.566], [4.337, 1.083, -9.151], [4.356, 10.818, -9.148], [2.833, 5.995, -9.132], [5.86, 5.908, -9.131], [2.761, 2.071, -9.109], [5.932, 9.831, -9.107], [2.742, 9.947, -9.107], [5.951, 1.955, -9.106], [2.988, 4.056, -9.06], [5.706, 7.847, -9.059], [4.307, 0.052, -7.617], [4.386, 11.85, -7.615], [7.11, 8.009, -7.595], [1.583, 3.894, -7.596], [4.2, 4.011, -7.573], [2.883, 7.018, -7.6], [4.493, 7.892, -7.573], [5.81, 4.884, -7.6], [7.325, 10.027, -7.603], [1.368, 1.875, -7.602], [4.338, 10.829, -6.086], [4.354, 1.072, -6.087], [2.981, 4.059, -6.061], [5.711, 7.843, -6.061], [2.725, 9.953, -6.081], [5.968, 1.948, -6.082], [5.924, 9.84, -6.077], [2.767, 2.06, -6.077], [2.842, 5.992, -6.076], [5.85, 5.909, -6.075], [5.802, 4.873, -4.557], [2.89, 7.029, -4.557], [7.328, 10.013, -4.557], [1.364, 1.888, -4.557], [4.192, 3.996, -4.557], [4.5, 7.906, -4.557], [1.58, 3.888, -4.557], [7.111, 8.013, -4.557], [4.309, 0.045, -4.557], [4.382, 11.857, -4.557], [4.339, 10.824, -3.038], [4.352, 1.078, -3.038], [2.982, 4.062, -3.038], [5.709, 7.839, -3.038], [2.729, 9.947, -3.038], [5.962, 1.955, -3.038], [5.926, 9.839, -3.038], [2.766, 2.062, -3.038], [2.847, 5.996, -3.038], [5.844, 5.906, -3.038], [5.802, 4.873, -1.519], [2.89, 7.029, -1.519], [7.328, 10.013, -1.519], [1.364, 1.888, -1.519], [4.192, 3.996, -1.519], [4.5, 7.906, -1.519], [1.58, 3.888, -1.519], [7.111, 8.013, -1.519], [4.309, 0.045, -1.519], [4.382, 11.857, -1.519], [4.339, 10.824, 0.0], [4.352, 1.078, 0.0], [2.982, 4.062, 0.0], [5.709, 7.839, 0.0], [2.729, 9.947, 0.0], [5.962, 1.955, 0.0], [5.926, 9.839, 0.0], [2.766, 2.062, 0.0], [2.847, 5.996, 0.0], [5.844, 5.906, 0.0], [5.802, 4.873, 1.519], [2.89, 7.029, 1.519], [7.328, 10.013, 1.519], [1.364, 1.888, 1.519], [4.192, 3.996, 1.519], [4.5, 7.906, 1.519], [1.58, 3.888, 1.519], [7.111, 8.013, 1.519], [4.309, 0.045, 1.519], [4.382, 11.857, 1.519], [4.339, 10.824, 3.038], [4.352, 1.078, 3.038], [2.982, 4.062, 3.038], [5.709, 7.839, 3.038], [2.729, 9.947, 3.038], [5.962, 1.955, 3.038], [5.926, 9.839, 3.038], [2.766, 2.062, 3.038], [2.847, 5.996, 3.038], [5.844, 5.906, 3.038], [5.802, 4.873, 4.557], [2.89, 7.029, 4.557], [7.328, 10.013, 4.557], [1.364, 1.888, 4.557], [4.192, 3.996, 4.557], [4.5, 7.906, 4.557], [1.58, 3.888, 4.557], [7.111, 8.013, 4.557], [4.309, 0.045, 4.557], [4.382, 11.857, 4.557], [4.322, 10.856, 6.11], [4.343, 1.067, 6.095], [2.975, 4.068, 6.073], [5.698, 7.826, 6.064], [2.716, 9.977, 6.064], [5.964, 1.921, 6.08], [5.902, 9.866, 6.053], [2.755, 2.048, 6.086], [2.834, 5.997, 6.078], [5.837, 5.895, 6.082], [7.25, 10.037, 7.51], [1.365, 1.867, 7.575], [7.064, 8.022, 7.544], [4.455, 7.939, 7.542], [4.212, 3.991, 7.569], [2.848, 7.069, 7.582], [1.578, 3.874, 7.598], [5.821, 4.877, 7.618], [4.267, 0.077, 7.642], [4.367, 11.829, 7.688], [2.609, 9.946, 9.008], [5.609, 7.83, 9.077], [5.835, 9.804, 9.052], [3.087, 4.147, 9.101], [2.886, 6.045, 9.101], [5.817, 5.952, 9.113], [5.954, 1.853, 9.126], [2.768, 2.118, 9.131], [4.304, 1.047, 9.23], [4.241, 10.75, 9.214], [7.196, 9.932, 10.433], [1.382, 2.218, 10.497], [4.443, 3.96, 10.49], [1.693, 4.098, 10.521], [4.297, 8.054, 10.51], [7.022, 7.989, 10.538], [6.679, 11.882, 10.662], [2.827, 6.972, 10.721], [5.885, 5.103, 10.778], [3.97, 11.181, 10.973], [2.102, 0.492, 12.032], [2.493, 5.056, 12.186], [3.129, 9.991, 12.222], [6.619, 6.841, 12.251], [4.362, 3.55, 12.325], [4.778, 8.272, 12.326], [6.983, 11.262, 12.462], [6.227, 2.086, 12.584], [4.58, 5.926, 13.315], [6.833, 8.982, 13.488], [2.818, 7.448, 13.424], [6.373, 4.471, 13.46], [2.38, 2.945, 13.534], [4.192, 1.489, 13.577], [4.995, 10.403, 13.605], [0.255, -0.001, 13.651], [6.595, 6.71, 14.67], [2.589, 5.217, 14.636], [2.97, 9.655, 14.705], [4.403, 3.751, 14.701], [4.785, 8.167, 14.707], [2.226, 0.747, 14.713], [6.948, 11.163, 14.801], [6.213, 2.268, 14.86], [6.415, 4.515, 15.923], [4.215, 1.504, 15.96], [6.76, 8.932, 15.938], [4.585, 5.972, 15.879], [2.414, 3.011, 15.948], [0.232, 0.008, 16.022], [4.925, 10.41, 15.982], [2.768, 7.443, 15.918], [4.419, 3.75, 17.122], [2.223, 0.763, 17.144], [4.744, 8.187, 17.16], [2.606, 5.246, 17.126], [6.227, 2.261, 17.203], [6.912, 11.157, 17.191], [2.919, 9.667, 17.17], [6.578, 6.718, 17.134], [2.424, 3.009, 18.359], [0.218, 0.005, 18.404], [2.756, 7.451, 18.397], [6.423, 4.508, 18.35], [4.222, 1.504, 18.33], [4.904, 10.403, 18.383], [6.729, 8.919, 18.385], [4.592, 5.982, 18.352], [6.229, 2.262, 19.575], [6.905, 11.149, 19.566], [6.583, 6.721, 19.615], [4.422, 3.757, 19.52], [2.219, 0.746, 19.553], [2.911, 9.666, 19.619], [4.736, 8.182, 19.63], [2.603, 5.237, 19.59], [4.224, 1.503, 20.688], [4.911, 10.399, 20.8], [4.591, 5.988, 20.82], [2.412, 2.999, 20.765], [0.228, 0.002, 20.791], [6.731, 8.905, 20.843], [2.757, 7.446, 20.88], [6.415, 4.503, 20.775]]}}], "notes_on_the_results": {"notes": ["the valence edge is the highest level on the k-mesh, without spin–orbit coupling, so the gap and the hole barrier may be a little over this method's converged values", "the learned potential has no spin; in r²SCAN the moments were started parallel, and some may have turned over; no other start was tried, though another order may lie lower, and the real crystal may be antiferromagnetic or nonmagnetic"]}, "run_times": ["structure search with the learned potential PET-MAD, 4 runs (238 to 249 atoms): 809 to 1,019 s each on 16 vCPUs (AMD EPYC, Intel Xeon).", "r²SCAN relaxation, 4 runs (238 to 249 atoms): 1,037 to 2,841 s each on 16 vCPUs (AMD EPYC, Intel Xeon).", "r²SCAN single point (238 atoms): 10,824 s on 60 vCPUs (Intel Xeon).", "r²SCAN single point, 3 runs (238 to 249 atoms): 666 to 908 s each on 60 vCPUs (Intel Xeon).", "r²SCAN relaxation of the bulk contact, strained and unstrained, in the DFT code, 4 runs (1 atoms): 48 to 83 s each on 4 vCPUs (AMD EPYC, Intel Xeon)."]}